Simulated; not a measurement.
{"formula": "Ca5MgS6", "space_group": "C2/m", "property": "relaxed structure and formation energy", "method": {"name": "r²SCAN", "program": "dft", "known_error": "On compounds other than oxides and halides in our tests, it missed measured formation enthalpies by 0.06 eV per atom and volumes by 1.6% on average. Its competing phases and elements may have used any of our builds. Put on one zero, their energies agreed within 0.13 meV per atom in nine of ten, but about one magnetic run in fifty ended in another state."}, "notes": ["A learned potential took the relaxation's first steps, and DFT finished it. No distortion of lower symmetry was looked for, except any that an order of spins or orbitals brings, so the crystal may be unstable against one.", "The hull is built from a list of measured and predicted phases of these elements, in the same method. Most of those were relaxed by a learned potential and then loosely by DFT, which in a few left the potential's cell as it was.", "A label such as Ca1 counts that element's sites, in the structure's order.", "The formation energy is relative to fcc Ca, hcp Mg and orthorhombic S₈.", "Our list of phases has no other structure of this formula, so none was compared.", "The gap in r²SCAN is typically 20 to 30% too narrow, by our tests."], "values": {"formation_energy_eV_per_atom": -2.306, "energy_above_hull_meV_per_atom": 24, "cohesive_energy_eV_per_atom": 4.79, "band_gap_eV": 2.93, "gap_is_direct": false, "least_direct_gap_eV": 3.55, "density_g_per_cm3": 2.6, "volume_Å3_per_atom": 22.21, "magnetic_order": "none", "dimensions_of_bonding": 3, "is_polar": false, "nearest_neighbours_Å": {"Mg–S": 2.71, "Ca–S": 2.8}, "neighbours": {"Ca1": "6 S (4 at 2.80 and 2 at 2.91 Å) [CaS₆ octahedron, angles 87 to 93°]", "Ca2": "6 S (2 at 2.80, 2 at 2.81 and 2 at 2.89 Å) [CaS₆ octahedron]", "Ca3": "6 S (2 at 2.81 and 4 at 2.82 Å) [CaS₆ octahedron]", "Mg": "6 S (2 at 2.71 and 4 at 2.73 Å) [MgS₆ octahedron]", "S1": "1 Mg at 2.71 Å and 5 Ca (4 at 2.81 and 1 at 2.91 Å)", "S2": "1 Mg at 2.73 Å and 5 Ca (2 at 2.80, 2 at 2.82 and 1 at 2.89 Å)"}, "shortest_distances_of_other_pairs_Å": {"Ca–Ca": 3.97, "Ca–Mg": 3.97}, "lowest_mixture_of_other_formulas": [{"formula": "CaS", "space_group": "Fm-3m", "share_of_atoms": 0.833, "formation_energy_eV_per_atom": -2.461, "structure_is_from": "the Materials Project"}, {"formula": "MgS", "space_group": "Fm-3m", "share_of_atoms": 0.167, "formation_energy_eV_per_atom": -1.677, "structure_is_from": "the Materials Project"}], "energy_above_that_mixture_meV_per_atom": 24}, "structure": {"cell": {"a": 6.885, "b": 11.929, "c": 6.882, "beta": 109.48}, "sites": [["Ca", "2a", 0, 0, 0], ["Ca", "4g", 0, 0.3327, 0], ["Ca", "4h", 0, 0.1664, 0.5], ["Mg", "2d", 0, 0.5, 0.5], ["S", "4i", 0.2592, 0, 0.7421], ["S", "8j", 0.2426, 0.3387, 0.7439]], "relaxed_in": "r²SCAN", "before_relaxation": {"source": "a calculated one from the Alexandria database", "space_group": "C2/m", "cell": {"a": 6.912, "b": 11.971, "c": 6.908, "beta": 109.5}, "sites": [["Ca", "2a", 0, 0, 0], ["Ca", "4g", 0, 0.3329, 0], ["Ca", "4h", 0, 0.1664, 0.5], ["Mg", "2d", 0, 0.5, 0.5], ["S", "4i", 0.2593, 0, 0.742], ["S", "8j", 0.2426, 0.3387, 0.7439]]}}, "notes_on_the_results": {"notes": ["Through their 6 S, Ca1 and Ca2 each share edges with 10 Ca and 2 Mg, and corners with 4 Ca (Ca–S–Ca 176 to 177°) and 2 Mg. Through its 6 S, Ca3 shares edges with 9 Ca and 3 Mg, and corners with 6 Ca (Ca–S–Ca 176 to 177°). Through its 6 S, Mg shares edges with 12 Ca, and corners with 6 Ca.", "The relaxed crystal is itself among the listed phases, one from Alexandria.", "No moments survive from a start with parallel spins.", "The band gap is indirect, from Γ to the zone-boundary point k = (0.5, 0.5, −0.5). The least direct gap lies at the zone-boundary point k = (0.5, 0.5, −0.5). Here k is in the reciprocal axes of the conventional cell."]}, "run_times": {"relaxation_and_ground_state": ["The learned potential PET-MAD, first guess at the structure, which DFT may not use (12 atoms): 12 s on 4 vCPUs (Intel Xeon).", "r²SCAN single point, 2 runs (12 atoms): 17 s (36 k-points, spin-polarised) and 20 s (160 k-points) on 4 vCPUs (AMD EPYC).", "r²SCAN relaxation (12 atoms, 36 k-points, 4 steps): 27 s on 4 vCPUs (AMD EPYC).", "r²SCAN single point with band energies (12 atoms, 36 k-points, bands at 68 k-points): 9 s on 16 vCPUs (AMD EPYC).", "r²SCAN single point with band energies (12 atoms, 36 k-points, bands at 18 k-points): 13 s on 4 vCPUs (AMD EPYC).", "Together these used 8.3 vCPU-minutes."]}}